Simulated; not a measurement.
{"formula": "Ta2Te3S", "space_group": "P-6m2", "property": "a calculation that gave no result", "of": {"calculation": "magnetocrystalline anisotropy", "settings": {"functional": "r2SCAN", "self-consistent": false}}, "method": {"name": "magnetocrystalline anisotropy, for the crystal as relaxed in r²SCAN+rVV10", "program": "dft"}, "notes": ["The remaining notes are on the crystal's structure and ground state.", "The magnetic orders were compared without spin–orbit coupling, which is strong on Ta, and can change which is lowest.", "r²SCAN+rVV10 can give a metal moments that are too large, or that the real one lacks, and can choose the wrong order."], "caution": "The crystal's structure or ground state is in some doubt; see the notes after the results.", "structure": {"cell": {"a": 3.578, "c": 27.38}, "sites": [["Ta", "1a", 0, 0, 0], ["Ta", "1b", 0, 0, 0.5], ["Ta", "2h", "1/3", "2/3", 0.2391], ["Te", "2g", 0, 0, 0.1712], ["Te", "2g", 0, 0, 0.307], ["Te", "2h", "1/3", "2/3", 0.4321], ["S", "2h", "1/3", "2/3", 0.0542]], "relaxed_in": "r²SCAN+rVV10", "starting_structure": "a calculated one from the Alexandria database"}, "ground_state": {"method": "r²SCAN+rVV10", "program": "dft", "energy_above_hull_meV_per_atom": 89, "magnetic_order": "ferromagnetic", "kind_of_order_is_decided_in_this_method": false}, "notes_on_the_results": {"notes": ["The anisotropy is not settled, since the spins' response to spin–orbit coupling could not be solved.", "The remaining notes are on the crystal's structure and ground state.", "The magnetic order is undecided, since the lowest states are too close to rank with confidence.", "Spin–orbit coupling takes the ground state's density of states at the Fermi level from 0.51 to 0.79 per eV per atom. So large a change may come from a sharp peak, and is then unreliable.", "Spin–orbit coupling takes the ground state's largest spin moment from 0.37 to 0.20 μB."]}, "run_times": {"this_calculation": ["r²SCAN single point with force-theorem magnetic anisotropy, stopped by an error (12 atoms, 242 k-points, spin-polarised): 2.5 min on 16 vCPUs (Intel Xeon)."]}}